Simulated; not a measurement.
{"formula": "Ni3Ga4", "space_group": "Ia-3d", "property": "electric field gradients and quadrupole couplings", "method": {"name": "r²SCAN", "program": "our DFT code", "known_error": "In our tests on 74 crystals, 83 quadrupole couplings of various elements lay typically 10% from the measured ones, and within 25% four times in five, though small ones can be far off."}, "notes": ["The gradients are for atoms at rest. Vzz is the tensor's principal value of largest size. A coupling is the size of eQVzz/h, for the isotope's tabulated quadrupole moment Q (Stone, IAEA, INDC(NDS)-0833, 2021). A site's number counts its element's sites in the structure's order.", "The gradient at Ni is less sure than the known error says. In our repeats of gradients over 0.3 × 10²¹ V/m² that passed our other checks, our DFT code's and VASP's sizes differed by over a quarter at 17 of 48 sites of Ni and 12 of 44 of Ir, against 4% of all others."], "caution": "Some of these results are doubtful; see the notes after them.", "values": {"sites": {"Ni": {"Vzz_1e21_V_per_m2": -1.43, "asymmetry": 0.25, "isotope": "61Ni", "quadrupole_coupling_size_MHz": 5.59, "highest_NQR_line_MHz": 2.82}, "Ga1": {"Vzz_1e21_V_per_m2": 11.2, "asymmetry": 0.0, "Vzz_axis": "along ⟨111⟩", "isotope": "69Ga", "quadrupole_coupling_size_MHz": 46.3, "highest_NQR_line_MHz": 23.1}, "Ga2": {"Vzz_1e21_V_per_m2": 7.6, "asymmetry": 0.25, "Vzz_axis": "along ⟨110⟩", "isotope": "69Ga", "quadrupole_coupling_size_MHz": 31.4, "highest_NQR_line_MHz": 15.9}}}, "structure": {"cell": {"a": 11.339}, "sites": [["Ni", "48g", 0.125, 0.3675, 0.8825], ["Ga", "16a", 0, 0, 0], ["Ga", "48f", 0.0119, 0, 0.25]], "relaxed_in": "r²SCAN", "starting_structure": "a measured one from the Crystallography Open Database"}, "ground_state": {"method": "r²SCAN", "program": "our DFT code", "energy_above_hull_meV_per_atom": 13, "magnetic_order": "none"}, "notes_on_the_results": {"notes": ["By Löwdin's projections, Ga1's p orbital along the axis of Vzz holds 0.61 electrons, and the two across it 0.86 each on average; Ga2's p orbital along the axis of Vzz holds 0.68 electrons, and the two across it 0.84 each on average. These counts move charge from anions to cations, so they compare only between sites with like neighbours, and to about 0.03 electron. In our tests such counts followed large changes of a gradient, but not always those of about 10%.", "At Ni, a coarser mesh of k-points may change the gradient by up to a quarter, or by 0.04 × 10²¹ V/m² where it is small."]}, "run_times": {"this_property": ["Our DFT code, r²SCAN single point with electric field gradients, 2 runs (56 atoms): 48 s (5×5×5 k-mesh) and 70 s (6×6×6 k-mesh) on 16 vCPUs (Intel Xeon).", "Our DFT code, r²SCAN single point (56 atoms, 5×5×5 k-mesh): 66 s on 16 vCPUs (Intel Xeon).", "Together these used 49 vCPU-minutes."]}}